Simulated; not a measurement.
{"formula": "Cs3InBr6", "space_group": "P4_2/m", "property": "relaxed structure and formation energy", "method": {"name": "r²SCAN+rVV10", "program": "dft"}, "notes": ["A learned potential took the relaxation's first steps, and DFT finished it. No distortion of lower symmetry was looked for, except any that an order of spins or orbitals brings, so the crystal may be unstable against one.", "The hull is built from a list of measured and predicted phases of these elements, in the same method. Most of those were relaxed by a learned potential and then loosely by DFT, which in a few left the potential's cell as it was.", "A label such as Cs1 counts that element's sites, in the structure's order.", "The formation energy is relative to bcc Cs, fcc In and solid Br₂.", "The gap of a halide in r²SCAN+rVV10 is typically 25 to 35% too narrow, by our tests."], "structure": {"cell": {"a": 9.625, "c": 7.876}, "sites": [["Cs", "2a", 0, 0, 0], ["Cs", "4j", 0.4085, 0.2375, 0], ["In", "2c", 0, 0.5, 0], ["Br", "4j", 0.2649, 0.5832, 0], ["Br", "8k", 0.0654, 0.3113, 0.2424]], "relaxed_in": "r²SCAN+rVV10", "before_relaxation": {"source": "a guess, made by putting other elements into another crystal's structure, and relaxing or resizing it with learned potentials", "space_group": "P4_2/m", "cell": {"a": 9.728, "c": 8.03}, "sites": [["Cs", "2a", 0, 0, 0], ["Cs", "4j", 0.4135, 0.2348, 0], ["In", "2c", 0, 0.5, 0], ["Br", "4j", 0.2651, 0.577, 0], ["Br", "8k", 0.0622, 0.3119, 0.239]]}}, "values": {"formation_energy_eV_per_atom": -1.702, "energy_above_hull_meV_per_atom": 0, "cohesive_energy_eV_per_atom": 3.09, "band_gap_eV": 3.15, "gap_is_direct": false, "least_direct_gap_eV": 3.22, "density_g_per_cm3": 4.52, "volume_Å3_per_atom": 36.48, "magnetic_order": "none", "dimensions_of_bonding": 3, "is_polar": false, "nearest_neighbours_Å": {"In–Br": 2.67, "Cs–Br": 3.59}, "neighbours": {"Cs1": "8 Br (4 at 3.61 and 4 at 3.67 Å) [CsBr₈ cube]", "Cs2": "10 Br at 3.59 to 3.95 Å", "In": "6 Br (2 at 2.67 and 4 at 2.71 Å) [InBr₆ octahedron]", "Br1": "1 In at 2.67 Å and 4 Cs (1 at 3.59, 1 at 3.60 and 2 at 3.95 Å)", "Br2": "1 In at 2.71 Å and 5 Cs at 3.61 to 3.88 Å"}, "shortest_distances_of_other_pairs_Å": {"Cs–Cs": 3.94}, "lowest_mixture_of_other_formulas": [{"formula": "Cs3In2Br9", "space_group": "P6_3/mmc", "share_of_atoms": 0.7, "formation_energy_eV_per_atom": -1.537, "structure_is_from": "Alexandria"}, {"formula": "CsBr", "space_group": "Pm-3m", "share_of_atoms": 0.3, "formation_energy_eV_per_atom": -2.06, "structure_is_from": "the Materials Project"}], "energy_above_that_mixture_meV_per_atom": -8}, "notes_on_the_results": {"notes": ["Learned potentials relaxed some other structures of this formula and put them higher, and DFT didn't calculate them, so one may still be lower. The nearest are in space groups P2_1/c and Fm-3m, and are estimated to lie about 40 and 75 meV per atom higher.", "The relaxed crystal is itself among the listed phases, one built by analogy with a form of Cs₃BiBr₆.", "No moments survive from a start with parallel spins.", "The band gap is indirect, from R to Γ. The least direct gap lies at Γ."], "on_the_method": {"known_error": "On compounds with a large volume per atom in our tests, it missed measured formation enthalpies by 0.06 eV per atom and volumes by 1.7% on average. Its competing phases and elements may have used any of our builds. Put on one zero, their energies agreed within 0.13 meV per atom in nine of ten, but about one magnetic run in fifty ended in another state."}}, "run_times": {"relaxation_and_ground_state": ["The learned potential PET-MAD, first guess at the structure, which DFT may not use (20 atoms): 13 s on 4 vCPUs (AMD EPYC).", "r²SCAN+rVV10 single point (20 atoms, 3×3×3 k-mesh, spin-polarised): 11 s on 16 vCPUs (Intel Xeon).", "r²SCAN+rVV10 relaxation, 2 runs (20 atoms): 15 s (54 k-points, 2 steps) and 19 s (3×3×3 k-mesh, 6 steps) on 16 vCPUs (Intel Xeon).", "r²SCAN+rVV10 single point with band energies, 2 runs (20 atoms, 3×3×3 k-mesh): 11 s (bands at 18 k-points) and 20 s (bands at 34 k-points) on 16 vCPUs (Intel Xeon).", "Together these used 21 vCPU-minutes."]}}